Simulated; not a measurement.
{"formula": "MnS2O6F2", "space_group": "P-3", "property": "orbital make-up of the electronic states", "method": {"name": "r²SCAN+U+rVV10 (U = 1.7 eV on Mn), with Löwdin's projections of the states", "program": "our DFT code", "known_error": "In our tests on eleven compounds of Cr to Ni, VASP's U, which acts on other orbitals than our DFT code's, gave the d states 1 to 9 points more of the valence edge, in one made the lowest empty state another band's, and moved the d states' centre up by up to 0.4 eV and the anion's p down by up to 0.6 in the five where those were compared, while another choice of orbitals often changes a share by 10 to 60% of itself."}, "notes": ["Our DFT code projects the states on free atoms' orbitals, made orthogonal by Löwdin's method, and our own script averages over energy, so counts and shares are approximate.", "A shell's centre is the mean energy of the middle 80% of its filled states, over all its element's atoms, and its marks are the means around their 10% and 90% points. Its count includes its share of the bonds, so a formally empty shell has one too.", "What a shell has below the lowest energy that is counted, as in the 2s bands of N, O and F, is left out, so its count can be short.", "Energies are from the valence-band top, and states are counted down to −12 eV. A shell may have gaps between its marks, so its centre is a mean and needn't be a level. Weight in a distant band can pull a mark far out, and the centre too.", "The U lowers the filled states of the shell that it acts on and raises the empty ones, so these figures depend on its size.", "The shares of the highest filled and the lowest empty state are means over any states that are degenerate with them. Those within 0.3 eV can differ, since a flatter band nearby can outweigh that state.", "The remaining notes are on the crystal's structure and ground state.", "In our tests on oxides of divalent Mn or Ni, the gap in r²SCAN with a U was mostly too narrow, by up to 1.8 eV.", "r²SCAN+U+rVV10 can choose the wrong magnetic order, or give one to a crystal that really has none."], "caution": "Some of these results are doubtful; see the notes after them.", "structure": {"cell": {"a": 5.104, "c": 6.683}, "sites": [["Mn", "1a", 0, 0, 0], ["S", "2d", "1/3", "2/3", 0.2391], ["O", "6g", 0.0769, 0.3755, 0.188], ["F", "2d", "1/3", "2/3", 0.4723]], "relaxed_in": "r²SCAN+U+rVV10 (U = 1.7 eV on Mn)", "starting_structure": "a guess, made by putting other elements into another crystal's structure, and relaxing or resizing it with learned potentials"}, "values": {"filled_shells": {"Mn 3d": {"electrons_per_atom": 5.1, "centre_eV": -1.68, "lower_mark_eV": -4.9, "upper_mark_eV": -0.1}, "S 3p": {"electrons_per_atom": 1.3, "centre_eV": -7.34, "lower_mark_eV": -9.3, "upper_mark_eV": -3.9}, "O 2p": {"electrons_per_atom": 4.9, "centre_eV": -4.03, "lower_mark_eV": -7.9, "upper_mark_eV": -1.7}, "F 2p": {"electrons_per_atom": 5.4, "centre_eV": -5.92, "lower_mark_eV": -9.8, "upper_mark_eV": -3.5}}, "shares_within_0.3_eV_of_the_valence_band_top_percent": {"Mn 3d": 62, "O 2p": 31, "F 2p": 2, "S 3p": 1, "the rest": 5}, "shares_within_0.3_eV_of_the_conduction_band_bottom_percent": {"O 2p": 6, "Mn 3d": 5, "F 2p": 5, "S 3p": 2, "the rest": 83}, "shares_of_the_highest_filled_state_percent": {"Mn 3d": 55, "O 2p": 38, "F 2p": 2, "S 3p": 1, "the rest": 4}, "shares_of_the_lowest_empty_state_percent": {"O 2p": 5, "F 2p": 5, "S 3p": 1, "the rest": 89}}, "ground_state": {"method": "r²SCAN+U+rVV10", "program": "our DFT code", "energy_above_hull_meV_per_atom": 0, "magnetic_order": "antiferromagnetic"}, "notes_on_the_results": {"notes": ["The rest of the states lies in shells that aren't named, such as most elements' outer s, or in no orbital, as between the atoms. At the conduction-band bottom it is so large that the named shells are a poor description. Most metals' empty p shells aren't projected on, so their neighbours' counts and shares take in part of that weight."]}, "run_times": {"this_property": ["Our DFT code, r²SCAN+U+rVV10 single point with density of states (22 atoms, 96 k-points, 832-point k-mesh for the density of states, spin-polarised): 1.7 min on 16 vCPUs (AMD EPYC)."]}}